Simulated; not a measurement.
{"formula": "CsRbGeS3", "space_group": "C2/m", "property": "relaxed structure and formation energy", "method": {"name": "r²SCAN+rVV10", "program": "dft"}, "notes": ["A learned potential took the relaxation's first steps, and DFT finished it. No distortion of lower symmetry was looked for, except any that an order of spins or orbitals brings, so the crystal may be unstable against one.", "The hull is built from a list of measured and predicted phases of these elements, in the same method. Most of those were relaxed by a learned potential and then loosely by DFT, which in a few left the potential's cell as it was.", "A label such as S1 counts that element's sites, in the structure's order.", "The formation energy is relative to bcc Cs, bcc Rb, diamond Ge and orthorhombic S₈.", "The gap in r²SCAN+rVV10 is typically 20 to 30% too narrow, by our tests."], "structure": {"cell": {"a": 13.601, "b": 7.005, "c": 9.866, "beta": 126.31}, "sites": [["Cs", "4i", 0.1996, 0, 0.8181], ["Rb", "4i", 0.4198, 0, 0.6424], ["Ge", "4i", 0.1207, 0, 0.1866], ["S", "4g", 0, 0.2394, 0], ["S", "4i", 0.116, 0, 0.401], ["S", "4i", 0.2987, 0, 0.2379]], "relaxed_in": "r²SCAN+rVV10", "before_relaxation": {"source": "a calculated one, made by putting other elements into a structure from the Materials Project or the Crystallography Open Database and relaxing it with the learned potential PET-OMat", "space_group": "C2/m", "cell": {"a": 14.037, "b": 7.178, "c": 10.18, "beta": 126.87}, "sites": [["Cs", "4i", 0.194, 0, 0.8146], ["Rb", "4i", 0.417, 0, 0.6345], ["Ge", "4i", 0.1199, 0, 0.1822], ["S", "4g", 0, 0.2366, 0], ["S", "4i", 0.117, 0, 0.3937], ["S", "4i", 0.2945, 0, 0.2321]]}}, "values": {"formation_energy_eV_per_atom": -1.147, "energy_above_hull_meV_per_atom": 0, "cohesive_energy_eV_per_atom": 3.63, "band_gap_eV": 2.68, "gap_is_direct": false, "least_direct_gap_eV": 2.75, "density_g_per_cm3": 3.4, "volume_Å3_per_atom": 31.56, "magnetic_order": "none", "dimensions_of_bonding": 3, "is_polar": false, "nearest_neighbours_Å": {"Ge–S": 2.15, "Rb–S": 3.27, "Cs–S": 3.48}, "neighbours": {"Cs": "7 S at 3.48 to 3.82 Å [2 more S at 4.38 Å]", "Rb": "7 S at 3.27 to 3.53 Å", "Ge": "4 S (1 at 2.15, 1 at 2.16 and 2 at 2.31 Å) [GeS₄ tetrahedron, angles 93 to 117°]", "S1": "2 Ge at 2.31 Å (87° apart), 2 Rb at 3.52 Å and 2 Cs at 3.82 Å", "S2": "1 Ge at 2.15 Å, 3 Rb (1 at 3.33 and 2 at 3.53 Å) and 2 Cs at 3.48 and 3.56 Å", "S3": "1 Ge at 2.16 Å, 2 Rb at 3.27 and 3.30 Å and 3 Cs (1 at 3.51 and 2 at 3.55 Å)"}, "shortest_distances_of_other_pairs_Å": {"Ge–Ge": 3.17, "Rb–Ge": 3.89}, "lowest_mixture_of_other_formulas": [{"formula": "Cs2GeS3", "space_group": "C2/m", "share_of_atoms": 0.5, "formation_energy_eV_per_atom": -1.163, "structure_is_by_analogy": true}, {"formula": "Rb2GeS3", "space_group": "C2/m", "share_of_atoms": 0.5, "formation_energy_eV_per_atom": -1.125, "structure_is_from": "the Materials Project"}], "energy_above_that_mixture_meV_per_atom": -3}, "notes_on_the_results": {"notes": ["Through its 4 S, Ge shares an edge with 1 Ge. That count leaves out Cs and Rb.", "No other structure of this formula was found to lie lower.", "No moments survive from a start with parallel spins.", "The band gap is indirect, from Γ to the zone-boundary point k = (1, 0, −0.5). The least direct gap lies at the zone-boundary point k = (1, 0, −0.5). Here k is in the reciprocal axes of the conventional cell."], "on_the_method": {"known_error": "On compounds with a large volume per atom in our tests, it missed measured formation enthalpies by 0.06 eV per atom and volumes by 1.7% on average. Its competing phases and elements may have used any of our builds. Put on one zero, their energies agreed within 0.13 meV per atom in nine of ten, but about one magnetic run in fifty ended in another state."}}, "run_times": {"relaxation_and_ground_state": ["The learned potential PET-MAD, first guess at the structure, which DFT may not use (12 atoms): 10 s on 4 vCPUs (Intel Xeon).", "r²SCAN+rVV10 single point (12 atoms, 30 k-points, spin-polarised): 24 s on 4 vCPUs (Intel Xeon).", "r²SCAN+rVV10 single point (12 atoms, 108 k-points): 10 s on 16 vCPUs (Intel Xeon).", "r²SCAN+rVV10 relaxation (12 atoms, 30 k-points, 7 steps): 12 s on 16 vCPUs (Intel Xeon).", "r²SCAN+rVV10 single point with band energies (12 atoms, 30 k-points, bands at 62 k-points): 26 s on 16 vCPUs (Intel Xeon).", "r²SCAN+rVV10 single point with band energies (12 atoms, 30 k-points, bands at 10 k-points): 17 s on 4 vCPUs (Intel Xeon).", "Together these used 16 vCPU-minutes."]}}